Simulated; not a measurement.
{"formula": "Pt5Cu2", "space_group": "C2/c", "property": "plasma frequency and Fermi velocity", "method": {"name": "r²SCAN", "program": "The DFT code and BoltzTraP2 26.3.1", "known_error": "In our tests on 28 metals, its plasma frequencies missed the measured ones by 13% in the median and were mostly too high, most of all in the magnets Fe and FeSn, at 1.7 and 2.6 times the measured."}, "notes": ["BoltzTraP2 interpolated the bands from 16890 irreducible k-points. The sums over the Fermi surface are at 300 K, without spin–orbit coupling. The plasma frequency is Drude's, unscreened. All electrons are taken to have one mean free path λ, which isn't calculated. Correlations that make electrons heavier are left out."], "structure": {"cell": {"a": 12.272, "b": 4.669, "c": 7.033, "beta": 91.99}, "sites": [["Pt", "4e", 0, 0.1654, 0.25], ["Pt", "8f", 0.1372, 0.1694, 0.9645], ["Pt", "8f", 0.2131, 0.3344, 0.3194], ["Cu", "8f", 0.0688, 0.3358, 0.6073]], "relaxed_in": "r²SCAN", "starting_structure": "a calculated one from the Alexandria database"}, "values": {"plasma_frequency_eV": 3.33, "rms_fermi_velocity_1e5_m_per_s": 2.69, "resistivity_times_mean_free_path_1e-16_ohm_m2": 13.8, "lowest_plasma_frequency_eV": 2.87, "highest_plasma_frequency_eV": 4.04, "resistivity_times_mean_free_path_along_best_axis_1e-16_ohm_m2": 10.4, "resistivity_times_mean_free_path_along_worst_axis_1e-16_ohm_m2": 17.0}, "ground_state": {"method": "r²SCAN", "program": "dft", "energy_above_hull_meV_per_atom": 78, "magnetic_order": "none"}, "notes_on_the_results": {"notes": ["The plasma frequency is 4.04 eV at 15° from [101], 2.94 at 15° from [10−1] and 2.87 along b, with a root mean square of 3.33. On their own k-mesh, these sums have 0.84 states per eV and atom at the Fermi level.", "The resistivity times λ is 10.4 × 10⁻¹⁶ Ω m² at 18° from [101], 16.1 at 12° from [10−1] and 17.0 along b, with a harmonic mean of 13.8."]}, "run_times": {"this_property": ["r²SCAN single point with band energies, 45 runs (14 atoms, 240 k-points): from 32 s (bands at 112 k-points) to 99 s (bands at 704 k-points) on 16 vCPUs (Intel Xeon), summing to 40 min.", "BoltzTraP2, band interpolation and Boltzmann transport, 4 runs (14 atoms): from 5 s (10 bands, 112 irreducible k-points) to 28 s (11 bands, 2,129 irreducible k-points) on 4 vCPUs (AMD EPYC), summing to 47 s.", "BoltzTraP2, band interpolation and Boltzmann transport, 2 runs (14 atoms, 11 bands): 87 s (5,926 irreducible k-points) and 17 min (16,890 irreducible k-points) on 32 vCPUs.", "Together these used 21 vCPU-hours."]}}